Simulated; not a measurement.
{"material": "amorphous Bi₄₀Ta₁₂Te₄₈ oxide", "nominal_atomic_percent": {"Bi": 13.99, "O": 65.03, "Ta": 4.2, "Te": 16.78}, "how_its_cells_were_made": "The learned potential PET-MAD-S 1.6 cooled 6 melts of about 99 atoms (starting temperature 3500 to 4400 K) at 76 to 98 K/ps, with its pressure corrected to DFT's, to 45% of their starting temperature, and then to 300 K in a few ps. VASP, in r²SCAN+rVV10 without spin, then relaxed each glass's atoms and volume at 0 K. Springs kept the hot anions from pairing. So fast a quench leaves more disorder than a real glass has, and the composition may really crystallise or unmix.", "cell": "Number 1 of 6. One cell's values scatter about the glass's.", "atoms_in_the_cell": {"Bi": 14, "O": 65, "Ta": 4, "Te": 17}, "structure": {"method": "A learned potential's quench, last relaxed in r²SCAN+rVV10 by our DFT code.", "cubic_cell_side_angstrom": 11.693, "positions_angstrom": {"Bi": [[1.56, 7.93, 1.83], [6.65, 0.79, 7.43], [2.59, 3.89, 1.35], [7.95, 0.63, 0.19], [4.92, 9.74, 10.49], [10.66, 11.45, 9.03], [1.39, 8.94, 9.37], [4.0, 7.21, 7.4], [7.49, 1.55, 3.72], [1.26, 8.9, 5.47], [2.98, 1.99, 4.68], [9.26, 10.6, 5.59], [2.64, 0.18, 7.91], [8.51, 3.47, 9.88]], "O": [[9.92, 0.68, 4.33], [2.09, 3.64, 3.72], [9.02, 1.56, 1.89], [8.16, 2.54, 6.21], [4.22, 11.26, 4.41], [11.29, 9.98, 10.65], [4.86, 11.24, 7.08], [9.11, 10.52, 0.67], [9.97, 3.79, 3.34], [2.18, 2.58, 6.76], [0.04, 1.92, 2.3], [5.89, 2.3, 2.33], [8.88, 8.49, 10.34], [9.08, 5.65, 4.95], [7.05, 11.66, 5.36], [7.06, 11.49, 2.41], [6.48, 2.4, 9.45], [2.52, 5.68, 0.13], [5.46, 0.53, 11.29], [8.99, 6.61, 7.39], [9.27, 9.96, 8.07], [1.13, 5.43, 2.25], [11.34, 9.11, 1.72], [4.88, 3.63, 11.64], [11.52, 7.31, 11.47], [0.55, 10.45, 8.03], [1.06, 1.26, 9.34], [9.4, 1.71, 10.57], [2.24, 8.37, 7.48], [10.11, 3.43, 8.08], [8.89, 9.64, 3.63], [5.41, 2.14, 6.37], [7.45, 6.98, 3.61], [10.0, 0.76, 7.07], [11.38, 10.32, 4.91], [1.05, 0.95, 4.83], [4.22, 8.73, 5.74], [6.89, 9.37, 6.67], [0.74, 3.14, 11.52], [11.25, 6.69, 8.88], [11.24, 7.83, 6.35], [6.93, 10.43, 9.46], [0.86, 7.4, 3.86], [2.83, 0.93, 2.55], [3.02, 1.82, 11.39], [2.88, 6.28, 9.29], [6.3, 8.24, 11.65], [2.96, 6.04, 4.58], [9.87, 5.11, 10.93], [1.68, 5.32, 6.94], [3.8, 7.56, 2.43], [4.97, 8.15, 9.06], [2.92, 10.52, 9.55], [4.3, 4.39, 7.75], [3.25, 8.25, 11.27], [8.92, 7.63, 0.98], [6.11, 9.38, 3.89], [4.52, 4.91, 2.27], [6.93, 5.81, 1.16], [7.35, 4.23, 3.12], [6.44, 6.41, 6.21], [2.17, 9.93, 2.94], [3.95, 1.56, 8.9], [4.92, 4.25, 4.93], [7.57, 3.28, 0.28]], "Ta": [[5.47, 10.07, 5.63], [4.88, 2.02, 10.46], [6.21, 3.89, 1.41], [10.23, 9.07, 0.26]], "Te": [[10.02, 2.55, 6.42], [4.6, 6.34, 3.56], [7.64, 6.96, 11.43], [8.68, 5.57, 3.02], [5.81, 4.0, 6.51], [10.81, 6.17, 7.08], [3.7, 10.98, 2.61], [7.84, 8.94, 8.73], [7.41, 9.6, 2.53], [1.23, 1.36, 11.22], [1.2, 5.37, 4.16], [11.62, 0.1, 3.58], [11.59, 5.7, 10.56], [3.9, 6.53, 10.84], [10.32, 2.95, 1.68], [2.4, 3.98, 7.99], [7.98, 7.2, 5.59]]}}, "density": {"method": "The volume that VASP's r²SCAN+rVV10 gave after the learned potential's quench.", "known_error": "It was 4% from the measured density (root mean square) in 45 oxide glasses and dense films.", "g_per_cm3": 7.12}, "thermal_conductivity": {"method": "Calculated by the harmonic theory of Allen and Feldman, in r²SCAN+rVV10 without spin, by our plane-wave PAW DFT code. That relaxed the cell's atoms again at its volume, to 0.003 eV/Å, and found its force constants by perturbation theory, at 500 eV and Γ. They were interpolated to 4×4×4 wavevectors, with the long-ranged forces of the Born charges. A mode's diffusivity sums its couplings to the others by the heat flux, and we gave that sum's delta function a Gaussian's standard deviation of 0.83 meV, which is four spacings of the lower half of the modes. The modes have Bose–Einstein statistics, and the structure is frozen at every temperature. Anharmonicity, the long free paths of sound waves, any electrons' heat and a film's interfaces are left out.", "known_error": "It usually reads low, and it failed its check on films. For about 55 bulk oxide glasses at room temperature, it gave a median 0.8 of the measured value, and 0.65 to 1.1 for eight in ten. About a quarter of those were measured as diffusivities, which we multiplied by our own heat capacities. For 19 oxide and nitride films the median was 0.8 too, but that range was 0.5 to 1.6, and it predicted the changes between one laboratory's films no better than assuming none. In–Zn and In–Ga–Zn oxides read 0.45 to 0.75, and no oxide of Hf or Zr could be checked. Other temperatures are nearly unchecked, and the cold values can be much lower still, as Si₃N₄'s was at 100 K.", "at_300_k_w_per_m_k": 0.505, "along_x_y_and_z_at_300_k_w_per_m_k": [0.484, 0.507, 0.525], "by_temperature_w_per_m_k": {"100 K": 0.295, "150 K": 0.376, "200 K": 0.434, "250 K": 0.475, "300 K": 0.505, "400 K": 0.544, "500 K": 0.566, "600 K": 0.579}}, "dielectric_response": {"method": "Perturbation theory in r²SCAN+rVV10 by our DFT code, on a shifted 2×2×2 mesh, with the ions' part from the harmonic modes at Γ. One soft mode can dominate that part in a cell.", "known_error": "These weren't themselves checked against measurements. In 356 oxide cells both constants were a median 2% above those of a method in VASP, whose static constant erred by about 25% against measured oxides. That one was 1.6 to 1.8 times too high for five of nine films with much La or Zr, and only 0.4 to 0.6 of the four highest measured constants, those of Nb₂O₅, SrTa₂O₆, LaLuO₃ and a bismuth borate.", "electronic_dielectric_constant": 4.8, "static_dielectric_constant": 26.1, "mean_born_charges_e": {"Bi": 4.46, "O": -2.37, "Ta": 6.27, "Te": 3.92}}, "run_times": ["r²SCAN+rVV10 relaxation, perturbation theory with a field and Allen–Feldman sums in our DFT code (100 atoms): 924 s on 16 vCPUs (AMD EPYC)."]}